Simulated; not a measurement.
{"formula": "La2MnTaN5", "space_group": "Cmc2_1", "property": "band gap", "method": {"name": "HSE06, without phonons or spin–orbit coupling", "program": "dft", "known_error": "In our tests HSE06 left no gap in two magnets that are measured to have one of about 1 eV or more."}, "notes": ["The calculation keeps the crystal's symmetry, so it could miss a gap that needs orbitals or charges to order, or atoms to pair.", "The remaining notes are on the crystal's structure and ground state.", "r²SCAN can give a metal moments that are too large, or that the real one lacks, and can choose the wrong order."], "caution": "The crystal's structure or ground state is in some doubt; see the notes after the results.", "structure": {"cell": {"a": 3.336, "b": 14.263, "c": 10.407}, "sites": [["La", "4a", 0, 0.1159, 0], ["La", "4a", 0, 0.1309, 0.3666], ["Mn", "4a", 0, 0.4481, 0.2478], ["Ta", "4a", 0, 0.2064, 0.6632], ["N", "4a", 0, 0.0409, 0.677], ["N", "4a", 0, 0.2967, 0.0365], ["N", "4a", 0, 0.3224, 0.3018], ["N", "4a", 0, 0.3386, 0.6825], ["N", "4a", 0, 0.5008, 0.4017]], "relaxed_in": "r²SCAN", "starting_structure": "a calculated one from the Alexandria database"}, "values": {"band_gap_eV": 0.0}, "ground_state": {"method": "r²SCAN", "program": "dft", "energy_above_hull_meV_per_atom": 81, "band_gap_eV": 0.0, "band_gap_with_spin_orbit_eV": 0.0, "magnetic_order": "ferrimagnetic", "kind_of_order_is_decided_in_this_method": false}, "notes_on_the_results": {"notes": ["The valence and conduction bands overlap, by at least 0.54 eV.", "Neither spin has a gap at the Fermi level in HSE06.", "The remaining notes are on the crystal's structure and ground state.", "In its magnetic order, a distortion shifts atoms by up to 0.09 Å, which is averaged out in the structure that is given.", "The ground state's bands, in r²SCAN, touch or overlap only slightly, and that functional can close a real gap."]}, "run_times": {"this_property": ["HSE06 single point with band energies, 2 runs (72 atoms, 4 k-points, bands at 11 k-points, spin-polarised): 5.2 to 17 min each on 32 vCPUs.", "PBEsol+U single point, 7 runs (72 atoms, 4 k-points, spin-polarised): 46 to 71 s each on 4 vCPUs (AMD EPYC), summing to 7.1 min.", "PBEsol+U search for the lowest filling of the orbitals (72 atoms, 4 k-points, spin-polarised, light settings): 8.3 min on 4 vCPUs (AMD EPYC).", "Together these used 13 vCPU-hours."]}}